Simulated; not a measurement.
{"material": "amorphous SiO₂/largely crystalline HfO₂ with an oxide layer of 50% Gd and 50% La, at 10.9×10¹⁴ cations/cm²", "family": "thinner and thicker dipole layers between amorphous silica and largely crystalline hafnia", "design": {"dopant": "Gd", "codopant": "La", "share": 50, "cations": 12}, "added_cations_1e14_per_cm2": {"Gd": 5.44, "La": 5.44}, "method": "Learned potentials made this structure. NEP89 quenched the two films, and PET-MAD relaxed them, and then, with every mass set to 25 u, melted the middle of the stack at 5000 K, held it at 3200 K for 4.5 ps, cooled it to 1400 K in 9 ps and then to 100 K, and relaxed it. r²SCAN in VASP at 420 eV (PAW, Γ point, dipole correction) then relaxed it for up to 12 steps, towards 0.12 eV/Å. Atoms tagged 0 stayed where the potentials put them, and those tagged 2 moved as one body. A threshold shift is the vacuum step of a blank, which is the same stack with a layer of HfO₂, less this stack's. The learned potential is poor for open 4f shells, so it melted Y in place of Gd, and only the DFT relaxation tells the two apart. There Gd is trivalent, with its 4f electrons held in the core, so their levels are left out of the gap. Our DFT code has no PAW file of Eu, Gd or Yb with 4f in the core, so VASP calculated these cells. The undoped ones are our DFT code's. The blank's layer has as many cations as this one. What HSE06 adds to the blank is taken from a blank with eight. No cell was tested for whether bonds still join the silica to the hafnia.", "check_against_measurements": "At this dose the method failed its check. With La, Al and Y, mean shifts from the blank were 0.37 V off, where predicting no shift gives 0.29, though the three came out in the measured order. From the stack with no layer, which wasn't the check's zero, they were 0.20 V off. The measured values were interpolated or scaled from other doses, and the other elements and quantities are unchecked at this one. Measured with Gd alone, in other stacks: about −0.35 V from a cap of unknown dose, though +0.11 V without the gate's silicon overlayer (Caraveo-Frescas et al., Applied Physics Letters, 2012). Measured with La alone, in other stacks: −55 mV for each 10¹⁴/cm² (Suarez-Segovia et al., IEEE Electron Device Letters), and −0.35 V from a cap of unknown dose (Sato et al., VLSI Symposium 2008).", "limits": "There is no silicon channel, gate metal or fixed charge, and the layer was put at the interface by hand. The potentials have no explicit long-range electrostatics. PET-MAD's energies favour large dipoles more than r²SCAN's do, so it probably exaggerates differences between layers. The slab's free faces can set its gap. The melt's height is fixed by an assumed volume for each oxide, which the added thickness mostly repeats.", "note": "This is one small glass. Its step scatters from glass to glass by 0.6 to 1.2 V, depending on the layer, so only the mean of many is a prediction. A state's shares are of its weight inside VASP's PAW spheres, and another division would give other shares.", "zero_of_the_shifts": "The blank only adds HfO₂ to HfO₂, which should shift nothing, yet its vacuum step lies 0.41 ± 0.05 V from that of the stack with no layer, for an unknown cause. So the zero of these shifts is unsure by about that much, and those from the blank were mostly more negative than the measured ones.", "threshold_shift_of_all_cells_V": {"mean": -0.717, "standard_error": 0.077, "cells": 127, "mean_from_the_stack_with_no_layer": -0.307}, "r2SCAN": {"vacuum_step_hafnia_less_silica_eV": -1.316, "slab_gap_eV": 4.082, "highest_filled_state_shares": {"Si": 0.01, "O": 0.95, "Hf": 0.0, "La": 0.04, "Gd": 0.0}, "lowest_empty_state_shares": {"Si": 0.0, "O": 0.15, "Hf": 0.78, "La": 0.07, "Gd": 0.01}, "threshold_shift_V": 0.001, "largest_force_left_eV_per_angstrom": 0.132, "dopants": {"Gd": {"effective_coordination_number": 5.34, "oxygen_bond_angstrom": 2.285, "share_of_its_oxygens_on_Si": 0.41, "share_of_its_oxygens_on_Hf": 0.69}, "La": {"effective_coordination_number": 5.32, "oxygen_bond_angstrom": 2.436, "share_of_its_oxygens_on_Si": 0.42, "share_of_its_oxygens_on_Hf": 0.58}}, "Si_O_Si_bridges": 39, "oxygens_on_one_Si": 18, "O_O_bonds": 0}, "structure_from_the_learned_potentials": {"cell_angstrom": [10.5, 10.5, 31.0], "elements": "Si Si Si Si O Si O O O O O O O O Si O Si O O O O Si Si O Si O Si Si O Si O Si O O Si O O Si Si O Si O O O Si O Si O O O O O O O O Si O O O Si O O O O O O Si O O O Si O O O O Hf Hf Hf O O Hf O Hf O Hf O O Hf O O Hf Hf O O Hf Hf O O Hf Hf O O O O Hf O O Hf O Hf O O Hf O O O O O O O Hf O O O O Hf Hf O O O O O Hf Hf O O O O O O O O Hf Hf La O Gd O O O Gd O La Gd O O La Gd O O O O O La O O La O O Gd La O O Gd", "tags": "101101010100101010011001100100000010100100011100110111110010110101011110122222222111122111122121111111221112212121212212111211212211122212122222111111111111111111111111111111", "positions_angstrom": [[5.902, 3.894, 17.337], [0.029, 0.477, 6.403], [5.347, 0.933, 11.411], [2.114, 2.029, 10.23], [0.359, 4.674, 5.764], [8.227, 3.93, 11.671], [9.82, 3.483, 7.786], [4.624, 1.021, 12.86], [0.684, 6.24, 7.974], [10.036, 1.96, 14.501], [0.181, 1.954, 5.752], [3.672, 9.9, 8.055], [0.096, 7.409, 10.315], [10.15, 7.222, 5.775], [4.613, 3.593, 9.749], [7.643, 7.976, 5.853], [10.39, 6.084, 9.346], [6.54, 6.491, 7.651], [8.519, 3.264, 5.483], [4.76, 10.244, 10.423], [1.25, 8.875, 12.057], [5.299, 6.483, 8.663], [2.772, 0.63, 7.454], [3.207, 9.009, 14.478], [8.51, 2.523, 14.266], [7.267, 3.893, 7.705], [9.726, 9.904, 8.924], [4.258, 7.739, 14.342], [4.418, 3.445, 8.154], [9.18, 8.419, 6.28], [9.658, 9.838, 5.604], [4.358, 3.107, 6.584], [4.987, 6.878, 5.572], [2.139, 1.494, 8.682], [0.658, 4.101, 11.437], [1.559, 10.446, 6.612], [0.677, 2.599, 10.79], [0.732, 6.16, 6.344], [6.57, 6.749, 6.063], [5.216, 7.914, 9.446], [3.713, 6.039, 6.235], [9.44, 8.628, 7.898], [3.912, 6.239, 7.839], [5.44, 2.386, 10.537], [4.071, 9.169, 9.46], [5.713, 8.382, 14.159], [8.556, 4.02, 8.66], [9.779, 0.637, 7.848], [6.105, 5.164, 16.372], [7.89, 8.212, 11.612], [2.232, 6.563, 5.842], [3.114, 3.364, 10.32], [5.245, 5.212, 9.809], [6.822, 0.306, 11.746], [8.278, 3.362, 10.116], [8.11, 9.837, 11.584], [7.074, 5.351, 5.412], [8.817, 5.601, 8.983], [9.695, 4.588, 12.004], [9.993, 3.36, 6.175], [0.811, 5.023, 10.118], [2.486, 0.87, 11.248], [3.708, 4.437, 5.887], [0.704, 9.764, 9.538], [3.584, 1.677, 6.495], [1.702, 4.272, 12.62], [7.146, 3.866, 6.081], [4.029, 6.611, 13.184], [2.795, 8.326, 10.007], [8.668, 10.171, 10.078], [1.275, 8.604, 10.498], [5.812, 2.971, 5.85], [5.787, 5.634, 19.896], [0.617, 6.638, 25.535], [7.62, 6.638, 25.528], [4.12, 0.019, 24.057], [5.869, 2.684, 25.158], [7.619, 0.021, 24.059], [5.869, 4.154, 23.765], [9.371, 6.682, 23.572], [9.368, 2.683, 25.164], [0.934, 7.644, 20.407], [5.887, 1.089, 21.244], [0.918, 2.511, 21.285], [1.698, 8.152, 15.7], [5.87, 6.682, 23.572], [9.37, 4.154, 23.774], [2.289, 0.999, 21.176], [2.065, 3.725, 15.879], [4.164, 5.302, 21.966], [0.463, 4.186, 20.249], [7.62, 5.269, 24.055], [7.615, 3.831, 25.585], [0.716, 5.407, 21.946], [0.62, 5.271, 24.06], [8.094, 5.927, 15.962], [3.962, 7.783, 21.099], [7.05, 8.125, 20.62], [4.346, 4.134, 20.334], [10.449, 10.399, 18.541], [1.73, 0.449, 19.293], [9.413, 5.624, 19.753], [2.366, 1.434, 23.575], [2.368, 9.407, 23.774], [9.513, 1.46, 21.487], [0.51, 0.052, 21.888], [3.214, 0.948, 15.699], [0.617, 0.021, 24.061], [5.871, 1.431, 23.575], [5.702, 6.949, 21.463], [2.365, 6.685, 23.577], [6.136, 3.067, 20.796], [4.119, 5.27, 24.056], [5.229, 8.107, 18.161], [4.121, 6.636, 25.53], [6.317, 0.305, 19.492], [9.368, 9.406, 23.769], [4.12, 3.829, 25.583], [9.059, 3.35, 20.889], [5.87, 9.403, 23.768], [7.665, 4.612, 20.212], [7.685, 0.457, 21.949], [7.241, 10.046, 17.023], [0.619, 1.388, 25.535], [0.798, 3.382, 18.468], [7.004, 8.719, 18.565], [2.369, 2.683, 25.161], [9.272, 8.874, 19.248], [7.618, 9.08, 25.585], [0.616, 9.081, 25.586], [8.538, 7.212, 14.566], [4.486, 4.209, 18.19], [2.324, 6.658, 21.375], [2.368, 7.933, 25.162], [4.12, 9.078, 25.584], [0.619, 3.831, 25.588], [3.564, 2.312, 20.223], [7.619, 1.388, 25.534], [4.118, 0.265, 21.875], [4.118, 1.387, 25.53], [2.369, 4.156, 23.772], [9.368, 1.434, 23.578], [5.87, 7.932, 25.158], [9.368, 7.932, 25.158], [9.031, 10.102, 15.326], [9.126, 9.98, 12.83], [10.014, 7.807, 13.027], [9.849, 5.492, 16.76], [0.531, 9.334, 14.505], [7.973, 7.236, 17.523], [2.534, 5.176, 14.302], [7.259, 3.768, 18.29], [9.329, 7.711, 21.396], [10.454, 3.41, 16.384], [8.464, 3.907, 15.17], [9.108, 0.982, 19.627], [1.926, 0.435, 13.376], [3.972, 6.505, 17.819], [7.128, 5.045, 11.972], [1.922, 7.126, 17.482], [1.064, 6.736, 14.499], [0.259, 9.051, 17.033], [5.623, 2.357, 16.872], [6.077, 6.95, 11.974], [8.082, 2.702, 12.708], [2.518, 5.182, 19.932], [5.308, 0.357, 15.009], [3.706, 6.892, 15.653], [7.494, 1.409, 14.896], [10.324, 7.096, 18.227], [2.961, 2.235, 17.507], [7.522, 5.674, 21.907], [9.701, 1.18, 17.144], [7.529, 1.45, 18.017]]}, "structure_after_r2SCAN": {"cell_angstrom": [10.5, 10.5, 31.0], "elements": "Si Si Si Si O Si O O O O O O O O Si O Si O O O O Si Si O Si O Si Si O Si O Si O O Si O O Si Si O Si O O O Si O Si O O O O O O O O Si O O O Si O O O O O O Si O O O Si O O O O Hf Hf Hf O O Hf O Hf O Hf O O Hf O O Hf Hf O O Hf Hf O O Hf Hf O O O O Hf O O Hf O Hf O O Hf O O O O O O O Hf O O O O Hf Hf O O O O O Hf Hf O O O O O O O O Hf Hf La O Gd O O O Gd O La Gd O O La Gd O O O O O La O O La O O Gd La O O Gd", "tags": "101101010100101010011001100100000010100100011100110111110010110101011110122222222111122111122121111111221112212121212212111211212211122212122222111111111111111111111111111111", "positions_angstrom": [[5.51, 3.75, 17.128], [0.029, 0.477, 6.403], [5.294, 0.961, 11.38], [2.06, 2.035, 10.223], [0.359, 4.674, 5.764], [8.104, 3.851, 11.633], [9.82, 3.483, 7.786], [4.608, 1.134, 12.824], [0.684, 6.24, 7.974], [9.779, 1.857, 14.36], [0.181, 1.954, 5.752], [3.672, 9.9, 8.055], [0.041, 7.446, 10.278], [10.15, 7.222, 5.775], [4.579, 3.606, 9.744], [7.643, 7.976, 5.853], [10.375, 6.1, 9.339], [6.54, 6.491, 7.651], [8.519, 3.264, 5.483], [4.614, 10.282, 10.443], [1.15, 8.855, 12.047], [5.299, 6.483, 8.663], [2.772, 0.63, 7.454], [2.926, 8.978, 14.346], [8.224, 2.359, 14.15], [7.267, 3.893, 7.705], [9.726, 9.904, 8.924], [4.011, 7.749, 14.212], [4.418, 3.445, 8.154], [9.18, 8.419, 6.28], [9.658, 9.838, 5.604], [4.358, 3.107, 6.584], [4.987, 6.878, 5.572], [2.139, 1.494, 8.682], [0.534, 4.026, 11.411], [1.559, 10.446, 6.612], [0.565, 2.601, 10.623], [0.732, 6.16, 6.344], [6.57, 6.749, 6.063], [5.192, 7.931, 9.431], [3.713, 6.039, 6.235], [9.44, 8.628, 7.898], [3.912, 6.239, 7.839], [5.417, 2.395, 10.502], [4.038, 9.165, 9.464], [5.465, 8.424, 14.088], [8.556, 4.02, 8.66], [9.779, 0.637, 7.848], [5.689, 5.026, 16.157], [7.778, 8.175, 11.479], [2.232, 6.563, 5.842], [3.073, 3.368, 10.306], [5.226, 5.219, 9.803], [6.732, 0.241, 11.647], [8.227, 3.332, 10.078], [8.017, 9.793, 11.493], [7.074, 5.351, 5.412], [8.817, 5.601, 8.983], [9.576, 4.476, 12.013], [9.993, 3.36, 6.175], [0.757, 5.084, 10.21], [2.336, 0.921, 11.32], [3.708, 4.437, 5.887], [0.704, 9.783, 9.533], [3.584, 1.677, 6.495], [1.562, 4.042, 12.621], [7.146, 3.866, 6.081], [3.871, 6.604, 13.059], [2.763, 8.312, 10.006], [8.635, 10.171, 10.035], [1.248, 8.61, 10.49], [5.812, 2.971, 5.85], [5.357, 5.491, 19.68], [0.166, 6.49, 25.308], [7.17, 6.489, 25.301], [3.669, -0.13, 23.831], [5.418, 2.535, 24.931], [7.169, -0.128, 23.832], [5.418, 4.005, 23.539], [8.921, 6.534, 23.346], [8.918, 2.534, 24.938], [0.53, 7.47, 20.197], [5.418, 0.969, 21.022], [0.475, 2.35, 21.104], [1.462, 8.035, 15.572], [5.42, 6.533, 23.346], [8.919, 4.006, 23.547], [1.86, 0.85, 21.014], [1.816, 3.665, 15.832], [3.744, 5.145, 21.762], [0.014, 4.004, 20.086], [7.169, 5.12, 23.828], [7.165, 3.682, 25.359], [0.26, 5.27, 21.742], [0.169, 5.122, 23.834], [7.721, 5.789, 15.752], [3.532, 7.562, 20.806], [6.633, 7.969, 20.426], [3.935, 3.98, 20.143], [10.099, 10.225, 18.376], [1.36, 0.322, 19.131], [8.976, 5.447, 19.558], [1.915, 1.286, 23.349], [1.918, 9.258, 23.547], [9.07, 1.295, 21.289], [0.075, -0.101, 21.689], [2.746, 0.839, 15.573], [0.167, -0.128, 23.834], [5.42, 1.283, 23.348], [5.279, 6.793, 21.24], [1.915, 6.537, 23.35], [5.732, 2.942, 20.587], [3.669, 5.121, 23.83], [4.85, 8.069, 18.008], [3.67, 6.487, 25.304], [5.91, 0.207, 19.295], [8.918, 9.257, 23.542], [3.669, 3.68, 25.357], [8.611, 3.164, 20.663], [5.419, 9.255, 23.542], [7.236, 4.445, 20.014], [7.22, 0.351, 21.738], [6.855, 9.908, 16.847], [0.168, 1.24, 25.309], [0.364, 3.222, 18.318], [6.646, 8.593, 18.373], [1.918, 2.534, 24.934], [8.856, 8.708, 19.02], [7.167, 8.931, 25.359], [0.165, 8.932, 25.36], [8.205, 7.053, 14.344], [4.117, 4.008, 18.031], [1.905, 6.469, 21.161], [1.917, 7.785, 24.935], [3.669, 8.929, 25.358], [0.169, 3.683, 25.361], [3.206, 2.145, 20.138], [7.169, 1.24, 25.308], [3.679, 0.088, 21.687], [3.668, 1.238, 25.303], [1.919, 4.007, 23.545], [8.918, 1.286, 23.352], [5.419, 7.783, 24.931], [8.918, 7.784, 24.932], [8.655, 9.836, 15.21], [9.023, 9.91, 12.749], [9.876, 7.654, 12.878], [9.475, 5.39, 16.521], [0.223, 9.145, 14.437], [7.552, 7.107, 17.275], [2.445, 5.051, 14.241], [6.868, 3.667, 18.078], [8.901, 7.511, 21.175], [10.167, 3.328, 16.197], [8.088, 3.751, 15.03], [8.741, 0.774, 19.449], [1.42, 0.433, 13.349], [3.681, 6.372, 17.7], [7.024, 4.974, 11.947], [1.619, 6.933, 17.294], [0.899, 6.601, 14.35], [-0.008, 8.887, 16.914], [5.246, 2.222, 16.639], [6.013, 6.896, 12.016], [7.866, 2.576, 12.586], [2.076, 4.96, 19.773], [4.952, 0.311, 14.898], [3.477, 6.899, 15.528], [7.242, 1.226, 14.782], [10.003, 6.926, 18.039], [2.58, 2.071, 17.389], [7.072, 5.521, 21.692], [9.374, 0.962, 16.972], [7.217, 1.328, 17.822]]}, "run_times": ["melt and quench of 2 cells with the learned potential PET-MAD, 64 runs (174 atoms): 2,532 to 4,941 s each on 4 vCPUs (AMD EPYC, Intel Xeon).", "r²SCAN relaxation in VASP, 127 runs (174 atoms): 2,236 to 8,205 s each on 16 vCPUs (AMD EPYC, Intel Xeon).", "HSE06 single point in VASP, 4 runs (174 atoms): 1,864 to 2,504 s each on 16 vCPUs (AMD EPYC, Intel Xeon)."]}